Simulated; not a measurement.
{"formula": "La2Sc2Sb2P", "space_group": "I4/mmm", "property": "relaxed structure and formation energy", "method": {"name": "r²SCAN+rVV10", "program": "dft"}, "notes": ["A learned potential took the relaxation's first steps, and DFT finished it. No distortion of lower symmetry was looked for, except any that an order of spins or orbitals brings, so the crystal may be unstable against one.", "The values with spin–orbit coupling rest on a further run, with no atom moved. All the others leave it out.", "The hull is built from a list of measured and predicted phases of these elements, in the same method. Most of those were relaxed by a learned potential and then loosely by DFT, which in a few left the potential's cell as it was.", "In our tests the cohesive energies of 22 transition metals missed by 0.4 eV per atom on average, and a compound carries its elements' errors in proportion.", "The states at the Fermi level are averaged over about 0.1 eV.", "Our list of phases has no other structure of this formula, so none was compared."], "values": {"formation_energy_eV_per_atom": -1.281, "energy_above_hull_meV_per_atom": 109, "cohesive_energy_eV_per_atom": 5.0, "band_gap_eV": 0.0, "states_at_fermi_level_per_eV_per_atom": 0.8, "unenhanced_sommerfeld_coefficient_mJ_per_K2_per_mol_of_atoms": 1.89, "density_g_per_cm3": 5.52, "volume_Å3_per_atom": 27.59, "magnetic_order": "none", "formation_energy_with_spin_orbit_eV_per_atom": -1.281, "band_gap_with_spin_orbit_eV": 0.0, "states_at_fermi_level_with_spin_orbit_per_eV_per_atom": 0.8, "dimensions_of_bonding": 3, "is_polar": false, "nearest_neighbours_Å": {"Sc–P": 2.41, "La–P": 2.84, "Sc–Sb": 3.22}, "neighbours": {"La": "1 P at 2.84 Å, 5 Sb (1 at 3.33 and 4 at 3.49 Å) and 4 Sc at 3.72 Å", "Sc": "2 P at 2.41 Å (180° apart), 4 Sb at 3.22 Å, 4 Sc at 3.41 Å and 4 La at 3.72 Å", "Sb": "4 Sc at 3.22 Å and 5 La (1 at 3.33 and 4 at 3.49 Å)", "P": "4 Sc at 2.41 Å and 2 La at 2.84 Å [PSc₄La₂ octahedron]"}, "lowest_mixture_of_other_formulas": [{"formula": "LaSb", "space_group": "Fm-3m", "share_of_atoms": 0.429, "formation_energy_eV_per_atom": -1.52, "structure_is_from": "the Materials Project"}, {"formula": "Sc3P2", "space_group": "Pnma", "share_of_atoms": 0.357, "formation_energy_eV_per_atom": -1.442, "structure_is_from": "the Materials Project"}, {"formula": "LaScSb", "space_group": "I4/mmm", "share_of_atoms": 0.214, "formation_energy_eV_per_atom": -1.043, "structure_is_from": "the Materials Project"}], "energy_above_that_mixture_meV_per_atom": 109}, "structure": {"cell": {"a": 4.827, "c": 16.577}, "sites": [["La", "4e", 0, 0, 0.1711], ["Sc", "4c", 0, 0.5, 0], ["Sb", "4e", 0, 0, 0.3717], ["P", "2a", 0, 0, 0]], "relaxed_in": "r²SCAN+rVV10", "before_relaxation": {"source": "a calculated one from the Alexandria database", "space_group": "I4/mmm", "cell": {"a": 4.848, "c": 16.621}, "sites": [["La", "4e", 0, 0, 0.1704], ["Sc", "4c", 0, 0.5, 0], ["Sb", "4e", 0, 0, 0.3715], ["P", "2a", 0, 0, 0]]}}, "notes_on_the_results": {"notes": ["The formation energy is relative to double hcp La, hcp Sc (ferromagnetic in r²SCAN+rVV10, unlike the real metal; the moments lower that metal by about 40 meV per Sc atom), rhombohedral Sb and black P (measured enthalpies usually start from red P or else from white P, which lies higher).", "No lower state came from starting with parallel or opposed spins."], "on_the_method": {"known_error": "On compounds with a large volume per atom in our tests, it missed measured formation enthalpies by 0.06 eV per atom and volumes by 1.7% on average. Its competing phases and elements may have used any of our builds. Put on one zero, their energies agreed within 0.13 meV per atom in nine of ten, but about one magnetic run in fifty ended in another state."}}, "run_times": {"relaxation_and_ground_state": ["The learned potential PET-MAD, first guess at the structure, which DFT may not use (7 atoms): 15 s on 4 vCPUs (AMD EPYC).", "r²SCAN+rVV10 single point, 8 runs (7 atoms): from 11 s (200 k-points, light settings) to 19 s (200 k-points, spin-polarised, light settings) on 4 vCPUs (AMD EPYC), summing to 2.0 min.", "r²SCAN+rVV10 single point, 3 runs (14 atoms, spin-polarised, light settings): from 8 s (100 k-points) to 13 s (128 k-points) on 16 vCPUs (AMD EPYC), summing to 30 s.", "r²SCAN+rVV10 relaxation (7 atoms, 243 k-points, 5 steps): 10 s on 16 vCPUs (AMD EPYC).", "r²SCAN+rVV10 single point with band energies (7 atoms, 243 k-points, bands at 127 k-points): 7 s on 16 vCPUs (AMD EPYC).", "r²SCAN+rVV10 single point with density of states (7 atoms, 147 k-points, 1,176-point k-mesh for the density of states): 10 s on 16 vCPUs (AMD EPYC).", "r²SCAN+rVV10+SOC single point with density of states (7 atoms, 147 k-points, 1,176-point k-mesh for the density of states): 22 s on 16 vCPUs (AMD EPYC).", "Together these used 30 vCPU-minutes."]}}